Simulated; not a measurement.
{"step": "ScBr3* + AlI2* → AlBrI2* + ScBr2*", "face": "Al₃Sc(111)", "about": "Part of a network of reactions for the thermal atomic layer deposition of Al3Sc on itself. The slab was cut from the crystal at rev-vdW-DF2's lattice (a = 4.094 Å), and is 7.3 Å thick, with its lowest 50% of atoms held and Al and Sc outermost. In rev-vdW-DF2 it had the lowest surface energy of 9 endings of 5 low-index faces that aren't polar, each in its smallest cell, at chemical potentials midway between those of the film's equilibria with its two neighbouring solids. In rev-vdW-DF2's tests of this slab with Cl, CO and an adatom, a finer k-mesh than the energies' moved an energy of adsorption by up to 0.03 eV (2.3%), a wider cell (where the site was the same) by 0.04 eV (2.8%), and more held layers by 0.11 eV (7.6%), where the percentages are of those energies' mean size.", "method": "Plane-wave PAW DFT in our DFT code. rev-vdW-DF2 made the structures and vibrations, from starts that learned potentials proposed, and r²SCAN+rVV10, optB88-vdW and RPBE are single points on those structures. optB88-vdW is close kin to rev-vdW-DF2, so their agreement shows little, and RPBE has no dispersion, so it binds large fragments too weakly. A star marks what is adsorbed. Each fragment is alone in its cell on a clean face, where a film that grows is crowded and rough. Energies are electronic, with no zero-point energy unless they say so. The slab is Al48Sc16, with its lowest 32 atoms held, in a cell of 1.16 nm² by 25 Å, with a dipole correction. Its k-mesh is 2×2 shifted for structures and 3×3 shifted for energies, which are extrapolated from a Gaussian smearing of 0.2 eV. Each energy had a search for lower electronic states. rev-vdW-DF2's also tested for a magnet, and the other methods have spin only where it found one. Wavenumbers are with the slab held still, so by the reduced mass the stretch of a bond to one of its atoms is too low, by up to about half where that atom is much the lighter. Reactants and products are each at their lowest found, and apart, from runs that aren't among those timed here. For a metal complex that any cycle doses, a whole silane, H2, O2, O3 and N2O, that is only among the forms in which it lands from the gas. Atoms count as bonded within 1.22 times the sum of their covalent radii plus 0.1 Å, and hollows of different stacking aren't told apart.", "search": "The learned potential PET-MAD began 18 scans and 40 guesses with the bonds half made, and refined the lowest, which it also tried at 24 other places. Another learned potential climbed from 32 copies of the lowest tops. DFT tried 2 of the lowest paths, and a lower one may exist. Moves between sites and conformers are taken to be faster than the step. One calculator jumped between all these structures, which is the likely cause of any warning on its trajectory's energy.", "known_errors": ["Against 15 barriers of small molecules on Ru, Rh, Ir and NiAl, derived from measurements (three are those of functionals that match molecular beams, one of them RPBE), the mean absolute error was 0.41 eV (46% of the mean size) in rev-vdW-DF2, 0.50 (55%) in r²SCAN+rVV10, 0.35 (39%) in optB88-vdW and 0.16 (18%) in RPBE. On average rev-vdW-DF2 put the 7 from the gas 0.56 eV (77%) too low, the 5 splittings on the surface 0.29 eV (31%) too low and the 3 recombinations 0.28 eV (22%) too high. In rev-vdW-DF2, 29 differences between them of over 0.2 eV (0.87 on average) were 58% off, and 86% had the right sign. So rev-vdW-DF2 missed our pass mark (0.2 eV and 25%, with differences under 50% off and 85% right in sign). RPBE met it. Trends between faces are barely tested. No measured case had a halogen, a precursor or a large ligand, or was on Mo or a silicide.", "In all 26 whole reactions that were checked against tabulated enthalpies (of metal halides, carbonyls and RuO₄), all four methods put the way from the gaseous precursor to the film too far uphill, by a mean 1.6 to 1.9 eV a molecule (47% to 57% of the mean size). Their spread doesn't show this error, and how it's shared among the steps is unknown.", "A random 162 steps were searched again on PET-MAD alone, about three times as hard and from another seed. In rev-vdW-DF2 its top was over 0.1 eV lower (about 14% of a typical barrier) in 24, and that much higher in 11. Only 10 of the lower ones were converged saddles that lead to the products, and those were at most 0.5 eV lower.", "As a test of the program alone, VASP made r²SCAN+rVV10 single points on the same structures for 1099 steps of smaller fragments without spin. Its barriers differed from our DFT code's by a mean 0.004 eV (0.6% of their mean size), and by at most 0.03."], "outcome": "The top is a saddle that was converged on DFT's forces, with a negative curvature along its mode. DFT relaxations from its two sides gave the structures before and after it. Those could stop at 0.05 eV/Å, so either may be a shelf and no true minimum.", "top_above_the_reactants_eV": {"rev-vdW-DF2": 0.47, "r²SCAN+rVV10": 0.49, "optB88-vdW": 0.52, "RPBE": 0.61, "range": "0.14 eV, 27% of their mean size (0.05 eV without RPBE)"}, "reaction_energy_eV": {"rev-vdW-DF2": 0.71, "r²SCAN+rVV10": 0.75, "optB88-vdW": 0.74, "RPBE": 0.7, "range": "0.05 eV, 7% of their mean size (0.04 eV without RPBE)", "signs": "agree"}, "rates": {"about": "By transition-state theory, at kT/h over the highest in free energy of the top and the two sides, with no tunnelling, diffusion or count of equivalent paths. Where two fragments meet, a constant is per site, and is to be multiplied by both coverages. The adsorbate's atoms vibrate harmonically on a rigid slab, with imaginary modes and those under 50 cm⁻¹ raised to that, which understates the entropy of what is loosely bound.", "°C": [200, 300, 400], "forward": {"rev-vdW-DF2_zero_point_change_to_the_top_eV": -0.01, "rev-vdW-DF2_prefactor_over_the_top_at_300_°C_per_s": "1.4e+12", "log10_rate_constant_per_s": {"rev-vdW-DF2": [5.6, 7.0, 8.0], "r²SCAN+rVV10": [5.2, 6.7, 7.7], "optB88-vdW": [5.3, 6.7, 7.8], "RPBE": [5.7, 6.9, 7.7], "range": [0.5, 0.3, 0.3], "range_without_RPBE": [0.4, 0.3, 0.3]}}, "backward": {"rev-vdW-DF2_zero_point_change_to_the_top_eV": -0.01, "rev-vdW-DF2_prefactor_over_the_top_at_300_°C_per_s": "9.3e+11", "log10_rate_constant_per_s": {"rev-vdW-DF2": [13.0, 13.1, 13.1], "r²SCAN+rVV10": [13.0, 13.1, 13.1], "optB88-vdW": [13.0, 13.1, 13.1], "RPBE": [13.0, 12.8, 12.7], "range": [0.0, 0.3, 0.4], "range_without_RPBE": [0.0, 0.0, 0.0]}}}, "in_rev-vdW-DF2": {"apart": {"ScBr3*": "Sc to 3 Al; Br to 1 Sc (×3)", "AlI2*": "Al to 2 Al and 1 Sc; I to 1 Sc (×2)", "AlBrI2*": "Al to 2 Al and 1 Sc; Br to 1 Sc; I to 1 Sc (×2)", "ScBr2*": "Sc to 3 Al and 2 Sc; Br to 1 Sc (×2)"}, "along_the_path": {"before": {"eV_against_the_top_on_the_structures_mesh": -0.53, "parting_Sc1–Br2_Å": 2.75, "forming_Br2–Al5_Å": 4.48, "bonded": "Sc to 3 Al; Br to 1 Sc (×3); Al to 3 Al and 1 Sc; I to 1 Sc"}, "top": {"eV_against_the_top_on_the_structures_mesh": 0.0, "parting_Sc1–Br2_Å": 3.23, "forming_Br2–Al5_Å": 2.6, "bonded": "Sc to 3 Al; Br to 1 Sc (×2); Br to 1 Al and 1 Sc; Al to 2 Al and 1 Sc; I to 1 Sc"}, "after": {"eV_against_the_top_on_the_structures_mesh": -0.24, "parting_Sc1–Br2_Å": 4.79, "forming_Br2–Al5_Å": 2.45, "bonded": "Sc to 3 Al; Br to 1 Sc (×3); Al to 2 Al and 1 Sc; I to 1 Sc"}}, "at_the_top": {"bonds_to_the_slab_Å": {"Sc1–Al(s)": [2.86, 2.92, 2.96], "Br2–Sc(s)": [2.77], "Br3–Sc(s)": [2.79], "Br4–Sc(s)": [2.77], "Br4–Al(s)": [3.02], "Al5–Al(s)": [2.72, 2.72], "Al5–Sc(s)": [3.14], "I7–Sc(s)": [3.07]}, "own_bonds_Å": {"Sc1–Br2": 3.23, "Sc1–Br3": 2.6, "Sc1–Br4": 2.75, "Sc1–Al5": 3.19, "Br2–Al5": 2.6, "Sc1–I6": 2.96, "Al5–I6": 2.71, "Al5–I7": 2.77}, "bader_charge_e": -0.98, "bader_charges_e": {"Sc1": 1.49, "Br2": -0.76, "Br3": -0.68, "Br4": -0.69, "Al5": 0.94, "I6": -0.65, "I7": -0.64}, "work_function_eV": {"clean": 4.43, "with_it": 4.65}, "d_band_centre_of_the_bonded_atoms_when_clean_eV": 1.95, "largest_move_of_a_slab_atom_Å": 0.31, "wavenumbers_cm-1": "32i 20 30 35 38 49 54 68 73 78 88 98 100 112 115 154 174 204 228 244 285", "structure_Å": "Sc1 0.00 0.00 2.15; Br2 2.59 1.84 2.75; Br3 -2.06 1.48 2.77; Br4 -1.19 -2.48 2.29; Al5 3.13 -0.61 2.08; I6 1.65 -1.28 4.25; I7 5.20 -2.31 2.79; Al(s) 0.18 1.79 -0.19; Al(s) 1.60 -0.78 -0.15; Al(s) -1.27 -0.66 -0.32; Sc(s) 3.04 1.75 0.02; Sc(s) -2.66 1.77 0.06; Sc(s) 0.10 -3.21 -0.05; Al(s) -2.84 -3.28 -0.11; Al(s) 4.59 -0.61 -0.21; Sc(s) 5.90 -3.19 -0.07"}}, "notes": ["In rev-vdW-DF2, r²SCAN+rVV10, optB88-vdW, RPBE the top lies below the reactants or the products, so the barrier is only the rise to the higher of those."], "run_times": ["a search for a fragment's poses with the learned potential PET-MAD (68 atoms): 714 s on 16 vCPUs (AMD EPYC).", "a search for a step's saddles with the learned potential PET-MAD (71 atoms): 1,579 s on 16 vCPUs (AMD EPYC).", "rev-vdW-DF2 search for a saddle and its ends in our DFT code, with the learned potential PET-MAD choosing the steps (71 atoms): 282 s on 16 vCPUs (AMD EPYC).", "rev-vdW-DF2 relaxation of a slab in our DFT code (64 atoms): 17 s on 16 vCPUs (AMD EPYC).", "rev-vdW-DF2 single point on a slab in our DFT code, with a search for lower electronic states, 3 runs (64 to 71 atoms): 14 to 190 s each on 16 vCPUs (AMD EPYC).", "r²SCAN+rVV10 single point on a slab in our DFT code, with a search for lower electronic states, 2 runs (64 to 71 atoms): 59 to 68 s each on 16 vCPUs (AMD EPYC).", "optB88-vdW single point on a slab in our DFT code, with a search for lower electronic states, 2 runs (64 to 71 atoms): 23 to 24 s each on 16 vCPUs (AMD EPYC).", "RPBE single point on a slab in our DFT code, with a search for lower electronic states, 2 runs (64 to 71 atoms): 12 to 18 s each on 16 vCPUs (AMD EPYC).", "searches for saddles and their ends with a learned potential, and not DFT (71 atoms): 38 s on one shared H100.", "rev-vdW-DF2 force constants of an adsorbate by finite differences in our DFT code, 2 runs (71 atoms): 117 to 210 s each on 16 vCPUs (AMD EPYC)."]}